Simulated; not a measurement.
{"formula": "CaAu2SnSe4", "space_group": "I222", "property": "refractive index and optical absorption", "method": {"name": "r²SCAN+rVV10 by independent particles, moved to HSE06's gap, without excitons, local fields, phonons or spin–orbit coupling", "program": "dft", "known_error": "In our tests on 54 crystals with direct gaps over 1.2 eV, it missed the refractive index measured below the gap by 3% on average, while Abbe numbers were about a quarter too high, and absorption near the edge was often only half the measured."}, "notes": ["Local fields would lower the index and the absorption most for light polarised perpendicular to its layers. In our tests on four layered semiconductors, that index less the one within the layers was 0.2 to 0.6 too high, so a large birefringence may be half the real one, and a small one many times too small or of the wrong sign. If p, d or f levels of Au form a band edge, spin–orbit coupling mixes them, which can brighten a weak or forbidden transition, though not one that parity forbids, and can shrink the spread between polarisations.", "The onsets share the error of HSE06's gap. In our tests on 150 semiconductors to which it gave 1 to 4 eV, HSE06 missed the measured gap by 0.3 eV on average, and was up to about 1 eV too narrow in ionic ones.", "Coordinates of k are in the reciprocal axes of the conventional cell.", "The remaining notes are on the crystal's structure and ground state.", "The gap in r²SCAN+rVV10 is typically 20 to 30% too narrow, by our tests."], "caution": "Some of these results are doubtful; see the notes after them.", "values": {"refractive_index_at_long_wavelengths": 2.71, "electronic_permittivity": 7.37, "refractive_index_at_589_nm": 3.03, "refractive_index_at_589_nm_by_polarisation": {"along a": 3.17, "along b": 2.83, "along c": 3.08}, "birefringence_at_long_wavelengths": 0.268, "birefringence_at_589_nm": 0.338, "abbe_number": null, "onset_of_direct_absorption_at_1_per_μm_eV": 2.57, "onset_above_band_gap_eV": 0.79, "onset_of_direct_absorption_at_10_per_μm_eV": 2.79, "direct_absorption_at_589_nm_per_μm": 0.11, "efficiency_of_an_ideal_solar_cell_0.5_μm_thick_by_direct_absorption_percent": 9.7}, "structure": {"cell": {"a": 6.697, "b": 7.294, "c": 8.876}, "sites": [["Ca", "2a", 0, 0, 0], ["Au", "4h", 0.5, 0.2853, 0], ["Sn", "2d", 0, 0.5, 0], ["Se", "8k", 0.2111, 0.288, 0.8337]], "relaxed_in": "r²SCAN+rVV10", "starting_structure": "a calculated one from the Alexandria database"}, "ground_state": {"method": "r²SCAN+rVV10", "program": "dft", "energy_above_hull_meV_per_atom": 93, "magnetic_order": "none"}, "notes_on_the_results": {"notes": ["Every transition is moved up by 0.49 eV, which makes the least direct gap 1.96 eV, as in HSE06. The band gap in HSE06 is 1.79 eV, and without phonons nothing is absorbed between the two.", "The transition across r²SCAN+rVV10's least direct gap, at the zone-boundary point k = (0, 0, 1), is weak: its Kane energy 2|p|²/m is 0.07 eV, as a mean over polarisations (0.00 along a, 0.21 along b and 0.00 along c). The first transition at that point whose mean Kane energy is 1 eV or more lies 1.01 eV higher.", "Direct absorption that is under 1 per μm, but can still matter in a thick piece, begins at the least direct gap of 1.96 eV.", "Some polarisation reaches 1 per μm at 2.51 eV, and at 2.63 eV all of them do, a spread of 0.12 eV. By axis, it is first reached at 2.63 eV along a, 2.59 eV along b and 2.51 eV along c.", "Up to 9 eV, the mean ε₂, smoothed by 0.1 eV, has peaks of 7.7 at 3.2 eV and 12 at 5.2 eV.", "Light of 589 nm lies above the direct gap, so the index there is the real part of a complex one, which we haven't tested and which can change fast with the wavelength. The mean index rises by 0.3944 from 656 to 486 nm, for an Abbe number of 5.2, which doesn't count, since the crystal absorbs at or near those wavelengths.", "Sunlight (AM1.5G) offers 20.0 mA/cm² above the band gap of 1.79 eV, of which a film 500 nm thick on a mirror, with no reflection at its front, absorbs 7.2 by direct transitions. With only the radiative loss of a perfect absorber with that gap, a film's efficiency would be 9.7%.", "Spin–orbit coupling, which is left out, narrows the least direct gap by 0.05 eV, and may move the onsets by as much."]}, "run_times": {"this_property": ["HSE06 single point with band energies (8 atoms, 4×4×4 k-mesh, bands at 1 k-point): 19 s on 16 vCPUs (AMD EPYC).", "r²SCAN+rVV10 single point with independent-particle optics (8 atoms, 96 k-points, 48-point k-mesh for the optics, 108 bands, k·p interpolation between the k-points): 46 s on 4 vCPUs (AMD EPYC).", "r²SCAN+rVV10 single point with independent-particle optics (8 atoms, 96 k-points, 1 k-point for the optics, 18 empty bands): 26 s on 4 vCPUs (AMD EPYC).", "Together these used 9.9 vCPU-minutes."]}}